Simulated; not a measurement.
{"subject": "Segregation of Sn to the coincidence interface of Ru(0001) with Ti-terminated TiN(111)", "series": ["Guests at the coincidence interface of Ru(0001) with Ti-terminated TiN(111), in which the guest changes", "Sn at the interfaces of Ru (hcp), in which the other material or the faces that meet changes"], "method": "Plane-wave PAW r²SCAN, at a cutoff of 510 eV, with no spin–orbit coupling, zero-point energy or entropy. The periodic cell has 187 sites and one guest for every 1.01 nm² of the interface, 10.8 Å from its images. Its size is fixed, and its second interface, whose atoms are held, is 12.9 Å away across the Ru. The learned potential PET-MAD proposed forms at the interface from 27 starts. r²SCAN relaxed 7 of those forms, mostly the likeliest to be lowest. The perfect crystal, in a cell of 96 sites, was searched likewise. The starts had the guest both on sites and in holes, and an atom that it replaces goes to the perfect crystal. A guest beside a vacancy wasn't tried, and a large one may lie lower there. Nor was it tried on the sites of the TiN or inside that, where it may lie lower. Relaxations ran to 0.015 eV/Å, looser than the program's default, on 4 k-points with a Gaussian smearing of 0.25 eV. Each energy is a single point on 25 k-points, at a smearing of 0.15 eV, with a search for lower electronic states, extrapolated to no smearing. In those the program solves a few k-points and interpolates to the rest, which isn't its default, and the search's trials take a coarser mesh. The other cells' meshes are about as dense. The other methods are such single points on r²SCAN's lowest structures, scaled to their own volume of Ru: PBEsol (480 eV, lengths × 0.9954) and RPBE (480 eV, lengths × 1.0116). Neighbours are an element's atoms up to 1.25 times as far as its nearest. A segregation energy is a form's energy less that of the guest's lowest form in the perfect crystal, so a negative one means that the interface binds it. Whether the guest would dissolve or precipitate isn't tested.", "known_errors": "In our tests on 6 cases at interfaces, twice the area moved the lowest segregation energy by 0.04 eV on average (8% of the mean size, and at most 0.11 eV), and the change in the work of separation by 0.07 eV on average (8% of the mean size, and at most 0.18 eV). Harder searches on other potentials found a form over 0.05 eV lower, in the bulk or at the interface, in none of 20 random cases, and on the faces in 4 of 20. None of those tests had a compound wire or SiO2. ", "lab_check": "Too few measurements could be compared to pass or fail our segregation energies at interfaces. Against the only one, a loosely measured enthalpy at Al's interface with Al₂O₃, r²SCAN bound the guest too weakly, by 57% of the measured size.", "clean_interface": {"method": "r²SCAN", "surface_cells_of_wire_and_partner": [16, 13], "angle_between_their_shortest_lattice_vectors_deg": 13.9, "wire_strain_percent": 0, "partner_principal_strains_percent": [0.3, 0.3], "wire_thickness_A": 12.9, "partner_thickness_A": 9.5, "wire_atoms_in_a_full_layer": 16, "wire_atoms_added_at_the_interface": 0, "wires_outer_layers": [{"atoms": 16, "spacing_from_the_partners_first_layer_A": 2.24}], "pairs_across_the_interface": {"Ru-N": {"shortest_A": 3.45}, "Ru-Ti": {"shortest_A": 2.41, "within_3.67_A": {"pairs_per_nm2": 53.3, "mean_A": 2.99}}}, "work_of_separation_J_m2": 5.19, "work_of_parting_one_layer_within_the_wire_J_m2": 4.95, "found_by": "learned potentials' searches over translations and the number of the wire's atoms, with the lowest forms relaxed in r²SCAN. The orientation and termination were chosen, and the interface was kept sharp."}, "in_the_perfect_crystal": [{"form": "in place of Ru", "r²SCAN": {"site_without_the_guest": {"neighbours": "12 Ru at a mean 2.67 Å", "Voronoi_volume_A3": 13.5}, "guest_to_neighbours_A": {"Ru": [2.72, 2.72, 2.72, 2.72, 2.72, 2.72, 2.76, 2.76, 2.76, 2.76, 2.76, 2.77]}, "guest_Voronoi_volume_A3": 14.5, "largest_move_of_the_host_A": 0.08, "guest_Bader_charge_e": 0.64, "guest_Hirshfeld_moment_muB": 0.0}, "PBEsol": {"guest_Hirshfeld_moment_muB": 0.0}, "RPBE": {"guest_Hirshfeld_moment_muB": 0.0}}], "at_the_interface": [{"form": "in place of Ru, 1.1 Å from the plane", "such_places_per_nm2": 2.96, "r²SCAN": {"site_without_the_guest": {"neighbours": "9 Ru at a mean 2.70 Å, 3 Ti at a mean 2.80 Å and 3 N at a mean 3.81 Å", "Voronoi_volume_A3": 14.2}, "guest_to_neighbours_A": {"Ru": [2.71, 2.73, 2.73, 2.76, 2.76, 2.79, 2.79, 2.82, 2.87], "Ti": [2.79, 2.8, 3.03], "N": [3.66, 3.89, 3.93]}, "guest_Voronoi_volume_A3": 15.4, "largest_move_of_the_host_A": 0.11, "guest_Bader_charge_e": 0.06, "guest_Hirshfeld_moment_muB": 0.0, "segregation_energy_eV": -0.77}, "PBEsol": {"guest_Hirshfeld_moment_muB": 0.0}, "RPBE": {"guest_Hirshfeld_moment_muB": 0.0}}, {"form": "in place of Ru, 1.1 Å from the plane", "such_places_per_nm2": 2.96, "r²SCAN": {"site_without_the_guest": {"neighbours": "1 Ti at a mean 2.45 Å and 9 Ru at a mean 2.70 Å", "Voronoi_volume_A3": 14.2}, "guest_to_neighbours_A": {"Ru": [2.65, 2.71, 2.73, 2.75, 2.77, 2.8, 2.81, 2.81, 2.89], "Ti": [2.66, 3.06, 3.08]}, "guest_Voronoi_volume_A3": 15.5, "largest_move_of_the_host_A": 0.19, "guest_Bader_charge_e": 0.1, "guest_Hirshfeld_moment_muB": 0.0, "segregation_energy_eV": -0.61}}, {"form": "in place of Ru, 1.1 Å from the plane (the roomiest site)", "such_places_per_nm2": 2.96, "r²SCAN": {"site_without_the_guest": {"neighbours": "2 Ti at a mean 2.71 Å, 9 Ru at a mean 2.69 Å and 3 N at a mean 3.95 Å", "Voronoi_volume_A3": 14.3}, "guest_to_neighbours_A": {"Ru": [2.68, 2.7, 2.73, 2.75, 2.76, 2.77, 2.8, 2.82, 2.85], "Ti": [2.71, 2.89, 3.3], "N": [3.5, 4.15, 4.27]}, "guest_Voronoi_volume_A3": 15.5, "largest_move_of_the_host_A": 0.12, "guest_Bader_charge_e": 0.13, "guest_Hirshfeld_moment_muB": 0.0, "segregation_energy_eV": -0.59}}, {"form": "in place of Ru, 1.1 Å from the plane", "such_places_per_nm2": 2.96, "r²SCAN": {"site_without_the_guest": {"neighbours": "2 Ti at a mean 2.71 Å, 9 Ru at a mean 2.69 Å and 3 N at a mean 3.97 Å", "Voronoi_volume_A3": 14.2}, "guest_to_neighbours_A": {"Ru": [2.69, 2.71, 2.73, 2.73, 2.74, 2.76, 2.82, 2.84, 2.85], "Ti": [2.69, 2.91, 3.31], "N": [3.49, 4.11, 4.33]}, "guest_Voronoi_volume_A3": 15.5, "largest_move_of_the_host_A": 0.14, "guest_Bader_charge_e": 0.14, "guest_Hirshfeld_moment_muB": 0.0, "segregation_energy_eV": -0.58}}, {"form": "in place of Ru, 1.1 Å from the plane", "such_places_per_nm2": 0.99, "r²SCAN": {"site_without_the_guest": {"neighbours": "9 Ru at a mean 2.67 Å, 3 Ti at a mean 2.83 Å and 1 N at a mean 3.45 Å", "Voronoi_volume_A3": 14.0}, "guest_to_neighbours_A": {"Ru": [2.72, 2.72, 2.72, 2.72, 2.72, 2.72, 2.82, 2.83, 2.83], "Ti": [2.86, 2.86, 2.86], "N": [3.44]}, "guest_Voronoi_volume_A3": 15.2, "largest_move_of_the_host_A": 0.11, "guest_Bader_charge_e": 0.12, "guest_Hirshfeld_moment_muB": 0.0, "segregation_energy_eV": -0.53}}, {"form": "in place of Ru, 1.2 Å from the plane", "such_places_per_nm2": 2.96, "r²SCAN": {"site_without_the_guest": {"neighbours": "1 Ti at a mean 2.41 Å and 9 Ru at a mean 2.66 Å", "Voronoi_volume_A3": 14.1}, "guest_to_neighbours_A": {"Ti": [2.6], "Ru": [2.61, 2.67, 2.71, 2.72, 2.74, 2.76, 2.78, 2.81, 2.84]}, "guest_Voronoi_volume_A3": 15.5, "largest_move_of_the_host_A": 0.15, "guest_Bader_charge_e": 0.21, "guest_Hirshfeld_moment_muB": 0.0, "segregation_energy_eV": -0.41}}, {"form": "in place of Ru, 3.3 Å from the plane (the tightest site)", "such_places_per_nm2": 2.96, "r²SCAN": {"site_without_the_guest": {"neighbours": "12 Ru at a mean 2.66 Å", "Voronoi_volume_A3": 13.3}, "guest_to_neighbours_A": {"Ru": [2.64, 2.7, 2.71, 2.71, 2.74, 2.75, 2.75, 2.75, 2.76, 2.78, 2.78, 2.8]}, "guest_Voronoi_volume_A3": 14.5, "largest_move_of_the_host_A": 0.27, "guest_Bader_charge_e": 0.65, "guest_Hirshfeld_moment_muB": 0.0, "segregation_energy_eV": -0.06}}], "lowest_form": {"segregation_energy_eV": {"r²SCAN": -0.77, "PBEsol": -0.87, "RPBE": -0.74}, "agreement": "The methods agree on the sign. In r²SCAN, PBEsol and RPBE the interface binds the guest. They span 0.13 eV, or 15% of the largest."}, "cohesion": {"method": "The cell is parted between its two materials by 13 Å of vacuum, with a dipole correction, and relaxed. The change in the work of separation is the guest's energy on the faces less that in its lowest form at the interface (Rice and Wang's measure), so a positive one strengthens it and a negative one embrittles it. This is ideal brittle parting, with no plasticity, and it matters only as far as the guest gathers there. r²SCAN relaxed 4 of the potential's forms on the faces. The two materials stay joined at the cell's second interface.", "lab_check": "This sort missed its lab check, of the sign of a guest's effect on adhesion. With the guest in the lowest form that counted on either face, r²SCAN (in some cases r²SCAN+rVV10) had the right sign in 12 of 13 cases where it lowers a measured adhesion, and in 6 of 11 where it raises one (3 of 11 before we found values on oxides' faces unsound, and stopped counting them). With the guest kept on the wire's face those were 9 of 13 and 9 of 11. Most of the measurements are loose, and a bare face can be far more reactive than a real one.", "doubts": ["Some of these results are doubtful; see the notes after them."], "with_the_guest_on_the_face_of_the_wire": {"form": "in place of Ru, 0.5 Å beyond the outermost plane of the face of Ru", "r²SCAN": {"site_without_the_guest": {"neighbours": "9 Ru at a mean 2.66 Å"}, "guest_off_that_site_A": 0.45, "guest_to_neighbours_A": {"Ru": [2.82, 2.82, 2.82, 2.82, 2.82, 2.82, 2.96, 2.96, 2.97]}, "largest_move_of_the_host_A": 0.09, "guest_Bader_charge_e": 0.36, "guest_Hirshfeld_moment_muB": 0.0, "change_in_work_function_eV": -0.05, "segregation_energy_eV": -2.49}, "PBEsol": {"guest_Hirshfeld_moment_muB": 0.0}, "RPBE": {"guest_Hirshfeld_moment_muB": 0.0}, "change_in_work_of_separation_eV_per_guest": {"r²SCAN": -1.73, "PBEsol": -1.67, "RPBE": -1.58}, "at_this_coverage": {"r²SCAN": {"J_m2": -0.27, "percent_of_the_clean_work": -5.3}}, "agreement": "The methods agree on the sign. In r²SCAN, PBEsol and RPBE it lowers the work of separation of the interface. They span 0.15 eV, or 9% of the largest."}, "with_the_guest_on_the_face_of_the_other_material": {"form": "added, 2.2 Å beyond the outermost plane of the face of TiN", "r²SCAN": {"guest_to_neighbours_A": {"Ti": [2.84, 2.85, 2.85], "N": [3.8, 3.81, 3.81]}, "largest_move_of_the_host_A": 0.03, "guest_Bader_charge_e": -0.82, "guest_Hirshfeld_moment_muB": 0.29, "change_in_work_function_eV": 0.14, "segregation_energy_eV": -1.71}, "PBEsol": {"guest_Hirshfeld_moment_muB": 0.05}, "RPBE": {"guest_Hirshfeld_moment_muB": 0.11}, "change_in_work_of_separation_eV_per_guest": {"r²SCAN": -0.94, "PBEsol": -0.86, "RPBE": -1.06}, "at_this_coverage": {"r²SCAN": {"J_m2": -0.15, "percent_of_the_clean_work": -2.9}}, "agreement": "The methods agree on the sign. In r²SCAN, PBEsol and RPBE it lowers the work of this parting, which isn't the easiest. They span 0.20 eV, or 19% of the largest."}, "notes_on_the_results": {"doubts": ["In r²SCAN, PBEsol and RPBE, on the faces, the cell without the guest is magnetic, and the guest can change its moments.", "The clean Ru parts more easily within itself, so this isn't where the joint would break, and its own atoms may also gain by staying on the other face."]}}, "structure": {"about": "The lowest form at the interface, relaxed in r²SCAN, in Å, from the guest outwards. The interface is normal to z.", "cell": [[10.817, 0.0, 0.0], [-5.409, 9.368, 0.0], [5.409, -3.123, 22.366]], "atoms": "Sn 0.00 0.00 0.00; Ru 1.32 -0.76 -2.23; Ru 1.34 -2.37 0.02; Ru -0.07 1.60 -2.21; Ru -1.43 -0.80 -2.23; Ru 1.30 2.44 0.03; Ti -0.93 -1.32 2.27; Ru -1.47 2.37 0.02; Ru -2.79 -0.09 -0.01; Ti -0.09 1.63 2.27; Ru 2.82 0.09 0.01; Ru -1.47 -2.46 0.03; Ti 1.98 -0.61 2.21; N -1.34 0.40 3.39; Ru 2.62 1.59 -2.14; Ru -0.07 -3.09 -2.13; Ru -2.76 1.54 -2.15; Ti -2.99 0.90 2.21; N 1.57 1.07 3.39; N 0.73 -1.81 3.41; Ti 2.79 2.30 2.21; Ru -0.07 0.02 -4.28; Ti 1.15 -3.50 2.25; Ru 3.97 -2.27 -0.15; Ti 0.32 -0.11 4.60; Ru 2.62 -3.10 -2.19; Ru 3.99 -0.74 -2.23; Ru 1.26 3.91 -2.17; Ru -0.06 -4.67 -0.03; Ru -1.44 3.90 -2.17; Ru -4.11 2.31 -0.01; Ru -2.78 -3.12 -2.19; Ru -4.10 -0.79 -2.23; N -0.47 3.27 3.39; N -2.15 -2.51 3.41; Ti -3.75 -1.96 2.22; Ti -2.14 3.71 2.21; Ru 2.64 0.04 -4.31; Ru 1.27 -2.33 -4.30; Ti -1.71 -4.20 2.25; Ru 1.28 2.36 -4.30; N 3.65 -1.10 3.35; Ru -1.42 -2.35 -4.29; Ru -1.43 2.35 -4.30; Ru -2.76 0.01 -4.30; Ru 2.59 -4.65 -0.03; Ti 4.83 0.17 2.22; Ti -2.59 -0.81 4.59; Ti -1.75 2.07 4.60; Ru -5.41 -0.01 -0.14; N -4.27 -0.31 3.35; Ti 4.09 -2.85 2.20; N -3.42 2.57 3.41; Ti 1.19 2.78 4.60; Ti -0.50 -3.00 4.61; Ti 3.24 0.61 4.58; Ti 2.41 -2.27 4.58; N 2.45 3.97 3.41; N -0.08 -4.67 3.43; N 4.48 1.83 3.39; N 2.83 -3.96 3.39; N -0.08 1.58 5.83; N -0.92 -1.30 5.84; Ru -4.13 3.90 -2.15; Ru -5.46 1.57 -2.18; N 1.99 -0.59 5.82; Ru 3.97 -2.33 -4.31; Ti -5.09 3.04 2.25; Ru -0.09 4.68 -4.29; Ru -4.11 2.35 -4.27; Ru -4.13 -2.34 -4.31; Ru 5.32 -3.12 -2.22; N -2.99 0.87 5.83; Ru 1.27 -0.77 -6.45; Ru -0.07 1.58 -6.46; Ru -1.42 -0.78 -6.45; Ti -4.66 1.34 4.58; N 2.84 2.28 5.84; N 1.17 -3.47 5.85; Ru -2.78 4.69 -4.27; Ru -5.47 0.02 -4.30; Ru 5.24 -4.65 -0.03; Ru 6.66 -2.38 -0.13; Ti 4.09 3.49 4.60; Ti 1.59 -5.14 4.60; Ru 2.64 1.59 -6.45; Ru -0.08 -3.12 -6.44; Ti 5.33 -1.55 4.55; Ru -6.77 2.39 -0.03; Ru -2.77 1.58 -6.45; Ti -1.34 0.38 7.07; N -2.15 3.75 5.84; Ti 1.59 1.08 7.07; Ti 0.74 -1.79 7.08; N -1.74 -4.20 5.85; N 5.78 -3.22 3.35; Ru 3.98 -0.75 -6.43; N 4.91 0.13 5.81; N 4.08 -2.75 5.81; Ru 2.61 -3.11 -6.45; Ru 1.28 3.91 -6.45; Ru -4.12 -0.77 -6.43; Ru -2.77 -3.13 -6.45; Ru -1.44 3.92 -6.45; Ti -0.48 3.27 7.07; Ti 4.51 -4.43 4.58; Ti -2.16 -2.51 7.08; Ti 3.66 -1.08 7.06; Ru -6.84 3.92 -2.15; Ti 6.21 -4.91 2.21; Ti -3.40 2.55 7.08; N 0.31 -0.11 8.28; N -5.07 3.02 5.85; Ru -5.48 4.70 -4.27; Ru -6.84 2.36 -4.27; Ti -0.08 -4.67 7.11; Ru -0.09 0.01 -8.56; Ti 4.50 1.81 7.08; Ti 2.84 -3.94 7.08; Ru -5.47 1.59 -6.44; Ru -4.13 3.92 -6.45; N -2.60 -0.82 8.26; N -1.73 2.08 8.28; N 1.19 2.75 8.28; N -0.54 -2.99 8.31; N 3.26 0.59 8.26; N 2.42 -2.25 8.27; Ru 5.33 -3.12 -6.43; Ru 2.63 0.03 -8.55; Ru 1.25 -2.32 -8.56; Ru 1.29 2.35 -8.57; Ru -2.77 0.01 -8.55; Ru -1.45 -2.35 -8.57; Ru -1.43 2.37 -8.58; Ru 8.01 -4.67 -0.03; N 6.99 -2.02 5.81; Ti 7.42 -3.70 4.58; N -4.64 1.33 8.27; Ti -0.08 1.58 9.44; Ti -0.95 -1.29 9.45; Ti 6.57 -0.34 7.07; Ti 5.76 -3.22 7.06; Ru 3.96 -2.31 -8.51; Ti 1.98 -0.55 9.46; Ru -0.09 4.70 -8.55; Ru -4.13 -2.36 -8.51; Ru -4.11 2.37 -8.56; N 6.17 -4.91 5.83; N 1.61 -5.11 8.31; N 4.11 3.46 8.31; N 5.33 -1.55 8.23; Ti -2.94 0.86 9.46; Ti 1.15 -3.36 9.44; Ru -5.46 0.03 -8.51; Ti 2.84 2.25 9.45; Ru -2.79 4.73 -8.56; Ru -6.83 3.91 -6.44; Ru -8.19 4.69 -4.28; N 4.52 -4.41 8.26; Ti 4.10 -2.72 9.41; Ti 4.93 0.11 9.41; Ru 1.28 -0.69 -10.69; Ru -0.08 1.58 -10.69; Ru -1.45 -0.78 -10.70; Ti -4.97 2.98 9.44; Ru 2.65 1.57 -10.70; Ru -2.72 1.53 -10.69; Ru -0.12 -3.11 -10.72; Ru -6.81 2.35 -8.56; Ru -5.48 4.70 -8.59; Ru 4.02 -0.72 -10.59; Ru -4.11 -0.83 -10.59; Ru 2.60 -3.00 -10.69; Ru 1.21 3.89 -10.69; Ti 3.29 -5.60 9.45; Ru -1.43 3.95 -10.70; Ru -2.86 -3.19 -10.69; N 7.39 -3.72 8.27; Ti 7.83 -5.40 7.08; Ti 6.96 -2.03 9.41; Ru -5.38 1.55 -10.69; Ru -4.11 3.96 -10.72; Ru 5.27 -3.09 -10.59; Ti 6.14 -4.95 9.46; Ru -8.18 4.67 -8.56; Ru -6.81 3.88 -10.72; Ti 9.00 -4.26 9.44"}, "run_times": ["relaxations with the learned potential PET-MAD, which propose the guest's sites, 3 runs (96 to 187 atoms): 149 to 177 s each on 16 vCPUs (AMD EPYC, Intel Xeon).", "r²SCAN relaxation, 5 runs (96 to 187 atoms): 80 to 1,051 s each on 8 vCPUs (AMD EPYC, Intel Xeon).", "r²SCAN single point, with a search for lower electronic states, in the DFT code, 2 runs (96 atoms): 664 to 1,417 s each on 8 vCPUs (AMD EPYC, Intel Xeon).", "PBEsol stresses of the perfect crystal, for its lattice, in the DFT code (2 atoms): 13 s on 16 vCPUs (AMD EPYC).", "PBEsol single point, with a search for lower electronic states, in the DFT code, 2 runs (96 atoms): 488 to 578 s each on 8 vCPUs (AMD EPYC).", "RPBE stresses of the perfect crystal, for its lattice, in the DFT code (2 atoms): 13 s on 16 vCPUs (AMD EPYC).", "RPBE single point, with a search for lower electronic states, in the DFT code, 2 runs (96 atoms): 502 to 588 s each on 8 vCPUs (AMD EPYC).", "r²SCAN relaxation, 8 runs (187 atoms): 277 to 511 s each on 16 vCPUs (AMD EPYC, AMD EPYC 9755, Intel Xeon).", "r²SCAN single point, with a search for lower electronic states, in the DFT code, 2 runs (187 atoms): 74 to 123 s each on one H200.", "r²SCAN single point, with a search for lower electronic states, in the DFT code, 6 runs (187 atoms): 1,833 to 2,513 s each on 16 vCPUs (AMD EPYC, AMD EPYC 9755).", "r²SCAN single point, with a search for lower electronic states, in the DFT code, in which at least one calculation stopped for want of memory: 171 s on 16 vCPUs (AMD EPYC 9755).", "r²SCAN single point, with a search for lower electronic states, in the DFT code, 3 runs (187 to 188 atoms): 91 to 117 s each on one H100.", "PBEsol single point, with a search for lower electronic states, in the DFT code (187 atoms): 951 s on 16 vCPUs (AMD EPYC).", "PBEsol single point, with a search for lower electronic states, in the DFT code (187 atoms): 73 s on one H200.", "RPBE single point, with a search for lower electronic states, in the DFT code (187 atoms): 2,149 s on 16 vCPUs (Intel Xeon).", "RPBE single point, with a search for lower electronic states, in the DFT code, 4 runs (187 to 188 atoms): 42 to 141 s each on one H100.", "r²SCAN relaxation (187 atoms): 51 s on one H200.", "r²SCAN relaxation, in which at least one calculation stopped for want of memory, 3 runs: 494 to 716 s each on 16 vCPUs (AMD EPYC, Intel Xeon).", "r²SCAN relaxation, 3 runs (187 to 188 atoms): 862 to 1,981 s each on 32 vCPUs (AMD EPYC, Intel Xeon).", "r²SCAN relaxation, 2 runs (187 to 188 atoms): 54 to 56 s each on one H100.", "PBEsol single point, with a search for lower electronic states, in the DFT code, 3 runs (187 to 188 atoms): 46 to 124 s each on one H100."]}